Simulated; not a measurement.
{"formula": "Zn2MnNbO6", "space_group": "P1", "property": "magnetic ground state among collinear orders", "method": {"name": "r²SCAN+U (U = 1.7 eV on Mn)", "program": "dft", "known_error": "On oxides and halides with a U in our tests, it told rightly whether a magnet has a net moment or is an antiferromagnet in 158 of 184, missed measured ordered moments by 0.3 μB on average, and gave an order to 10 of 11 that really have none. Its competing phases and elements may have used any of our builds. Put on one zero, their energies agreed within 0.13 meV per atom in nine of ten, but about one magnetic run in fifty ended in another state."}, "notes": ["The moments are spins alone, and a site's is that within a sphere whose radius is about 0.4 of its atom's shortest bond.", "A label such as O3 counts that element's sites, in the structure's order.", "In our tests on oxides, the gap in r²SCAN with a U missed measured ones by 0.5 eV on average, and was about as often too wide as too narrow."], "caution": "Some of these results are doubtful; see the notes after them.", "structure": {"cell": {"a": 5.066, "b": 5.185, "c": 5.403, "alpha": 62.92, "beta": 89.65, "gamma": 61.91}, "sites": [["Zn", "1a", 0, 0, 0], ["Zn", "1a", 0.4944, 0.0283, 0.4439], ["Mn", "1a", 0.7717, 0.4645, 0.3104], ["Nb", "1a", 0.2661, 0.4702, 0.799], ["O", "1a", 0.0295, 0.5799, 0.0854], ["O", "1a", 0.193, 0.9185, 0.6277], ["O", "1a", 0.3732, -0.0064, 0.0918], ["O", "1a", 0.544, 0.3108, 0.5809], ["O", "1a", 0.6653, 0.2979, 0.1014], ["O", "1a", 0.897, 0.579, 0.573]], "relaxed_in": "r²SCAN+U (U = 1.7 eV on Mn)", "starting_structure": "a calculated one from the Alexandria database"}, "values": {"magnetic_order": "antiferromagnetic", "kind_of_order_is_decided_in_this_method": true, "net_moment_μB_per_formula_unit": 0.0, "site_moments_μB": {"Mn": [3.32, -3.32], "O3": [0.05, -0.05]}, "list_of_orders": [{"order": "the ground state's order (spins opposed in none of the Mn–Mn pairs at 5.07 Å, all at 5.18 Å and none at 5.40 Å)", "energy_meV_per_magnetic_atom": -0.5}, {"order": "spins opposed in all of the Mn–Mn pairs at 5.07 Å, all at 5.18 Å and all at 5.40 Å", "energy_meV_per_magnetic_atom": -0.3}, {"order": "parallel spins", "energy_meV_per_magnetic_atom": 0}, {"order": "spins opposed in none of the Mn–Mn pairs at 5.07 Å, all at 5.18 Å and all at 5.40 Å", "energy_meV_per_magnetic_atom": 0.2}]}, "ground_state": {"method": "r²SCAN+U", "program": "dft", "energy_above_hull_meV_per_atom": 65}, "notes_on_the_results": {"notes": ["By their coarse meshes of k-points, the list's energies can be several meV off.", "Spins are parallel out to 5.07 Å, and opposed in all of the Mn–Mn pairs at 5.18 Å and in all at 5.27 Å. The spins form alternating (010) layers, 3.9 Å apart.", "This is the lowest state found from nine collinear starts. The list's distances and energies, per Mn, are from rougher runs with fewer k-points, on the structure relaxed from parallel spins. With the full k-points, and relaxed only where that promised a gain, this state lies 0.5 meV per Mn below parallel spins. Relaxing this order promised next to no gain, so its structure is the one to which the parallel start relaxed. The list leaves out further states, from +1.0 up.", "The electrons with a U may settle in several states, and this is the lowest that a search found in this cell."]}}